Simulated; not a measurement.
{"material": "amorphous Al₂O₃ on InGaP₂", "family": "amorphous insulators on silicon, germanium and other cubic channels", "design": {"channel": "InGaP2", "host": "Al", "guest": null, "share": 0.5, "nitrogen": 0}, "what": "one periodic stack of amorphous Al₂O₃ and InGaP₂(001), with two interfaces", "formula": "Al62Ga24In24O105P40", "method": "A stack is periodic, with two abrupt interfaces on InGaP₂(001), and has no native oxide, interlayer, hydrogen or fixed charge. Both of the channel's faces end in Ga and In. The insulator has just enough extra anions to take the electrons of the faces' cut bonds. The channel is an unstrained, ordered cell of eight atoms, and not a random alloy. The insulator was melted and quenched between the faces by the learned potential PET-MAD, with every mass set to 25 u, under restraints that keep the channel whole, its back bonds free of anions, the anions apart and the film unpolarised. Then r²SCAN relaxed it for up to about eight steps at one k-point, with the channel's inner planes held, and lined up the two sides by the potentials at their atoms. The insulator's edges are medians over 6 cells of the glass alone, which PET-MAD quenched and r²SCAN relaxed. They are from PBE0 with 1/ε∞ of exact exchange, in one snapshot of PET-MAD's zero-point and 300 K vibrations. The channel's edges are HSE06's at r²SCAN's lattice, with the valence edge raised as spin–orbit coupling raises r²SCAN's. The code is our DFT code, but for the channel's lattice and spin–orbit shift and the glass's ε∞, which are VASP's.", "check_against_measurements": {"summary": "This method failed its check, against internal photoemission from one group on 12 channels and photoemission from seven groups on silicon. Between channels, a change in the insulator's conduction edge over the channel's valence edge was 0.68 eV off (root mean square), where 0.5 was allowed and predicting no change gives 0.70. A change of insulator was 0.69 eV off for electrons, against 0.64, and 0.87 for holes, against 0.92. Without silica, both were about twice as far off as predicting no change. Against internal photoemission, the conduction edges of insulators other than silica lay 0.5 eV too low on silicon, on average, and 0.5 eV too high on germanium. Barriers for holes were 0.7 eV too high on average, and Al₂O₃'s and HfO₂'s on silicon 0.9 to 2.3 eV too high. Nine of the alloy channels weren't compared, SiGe among them. The channel's gap, which the barrier for electrons subtracts, is unchecked, as are the density, the permittivity and the bonds.", "properties": {}}, "caveats": ["The potential feels no long-range field, and it sets where the ions near the interface end up, and so the interface's dipole. Melting eight pairs again in r²SCAN moved their mean barriers by up to 0.7 eV, and the standard errors leave that out.", "A stack has a gap if r²SCAN gives it over 0.3 eV at its one k-point. The others are averaged in, and the mean is unsound if they are the majority.", "By our own rule, a cell is partly crystallised if its cations' strongest Bragg peak is over half a perfect crystal's. Glassy ones have 0.15 to 0.4 of it, and some lie between.", "The hybrid's gaps of these glasses can miss those of real films by about 2 eV either way. Silica's is 9.9 eV against a measured 8.9 (Afanas'ev and Stesmans, 2000)."], "this_stack": {"electron_barrier_ev": 2.217, "hole_barrier_ev": 3.291, "r2scan_gap_at_one_k_point_ev": 1.802}, "mean_of_all_stacks": {"electron_barrier_ev": 2.255, "hole_barrier_ev": 3.254, "percent_with_a_gap": 100.0}, "partly_crystallised": false, "strongest_bragg_peak_of_the_cations": 0.197, "mean_atom_of_the_channel_faces": {"bonds_to_insulator_anions": 2.25, "bonds_to_insulator_cations": 0.5, "bonds_along_the_face": 0.0, "share_with_under_four_bonds": 0.0}, "largest_force_left_ev_angstrom": 0.156, "quench_ps": 14.1, "structure_from_learned_potential": {"lattice_angstrom": [[11.355, 0.0, 0.0], [0.0, 11.355, 0.0], [0.0, 0.0, 31.442]], "sites_fractional": [["Ga", 0.9938, 0.995, 0.451], ["In", 0.2161, 0.2048, 0.4571], ["Ga", 0.006, 0.5112, 0.4432], ["In", 0.2429, 0.7507, 0.4448], ["Ga", 0.5108, 0.9967, 0.4556], ["In", 0.7348, 0.2371, 0.4578], ["Ga", 0.5165, 0.518, 0.4416], ["In", 0.7622, 0.7344, 0.4508], ["P", 0.116, 0.3608, 0.4094], ["P", 0.3867, 0.1224, 0.411], ["P", 0.114, 0.8846, 0.4037], ["P", 0.3837, 0.6288, 0.4029], ["P", 0.6168, 0.3664, 0.4069], ["P", 0.8825, 0.1302, 0.4095], ["P", 0.6214, 0.871, 0.4094], ["P", 0.8872, 0.6266, 0.3994], ["Ga", 0.9983, 0.2492, 0.3617], ["In", 0.2565, 0.0053, 0.3608], ["Ga", 0.002, 0.7542, 0.3592], ["In", 0.246, 0.4929, 0.3619], ["Ga", 0.4953, 0.2465, 0.362], ["In", 0.7499, 0.9996, 0.3629], ["Ga", 0.505, 0.7549, 0.3613], ["In", 0.7481, 0.4965, 0.3601], ["P", 0.1144, 0.125, 0.316], ["P", 0.3856, 0.375, 0.316], ["P", 0.1144, 0.625, 0.316], ["P", 0.3856, 0.875, 0.316], ["P", 0.6144, 0.125, 0.316], ["P", 0.8856, 0.375, 0.316], ["P", 0.6144, 0.625, 0.316], ["P", 0.8856, 0.875, 0.316], ["Ga", 0.0, 0.0, 0.2708], ["In", 0.25, 0.25, 0.2708], ["Ga", 0.0, 0.5, 0.2708], ["In", 0.25, 0.75, 0.2708], ["Ga", 0.5, 0.0, 0.2708], ["In", 0.75, 0.25, 0.2708], ["Ga", 0.5, 0.5, 0.2708], ["In", 0.75, 0.75, 0.2708], ["P", 0.1144, 0.375, 0.2257], ["P", 0.3856, 0.125, 0.2257], ["P", 0.1144, 0.875, 0.2257], ["P", 0.3856, 0.625, 0.2257], ["P", 0.6144, 0.375, 0.2257], ["P", 0.8856, 0.125, 0.2257], ["P", 0.6144, 0.875, 0.2257], ["P", 0.8856, 0.625, 0.2257], ["Ga", 0.0, 0.25, 0.1806], ["In", 0.25, 0.0, 0.1806], ["Ga", 0.0, 0.75, 0.1806], ["In", 0.25, 0.5, 0.1806], ["Ga", 0.5, 0.25, 0.1806], ["In", 0.75, 0.0, 0.1806], ["Ga", 0.5, 0.75, 0.1806], ["In", 0.75, 0.5, 0.1806], ["P", 0.1144, 0.125, 0.1354], ["P", 0.3856, 0.375, 0.1354], ["P", 0.1144, 0.625, 0.1354], ["P", 0.3856, 0.875, 0.1354], ["P", 0.6144, 0.125, 0.1354], ["P", 0.8856, 0.375, 0.1354], ["P", 0.6144, 0.625, 0.1354], ["P", 0.8856, 0.875, 0.1354], ["Ga", 0.0021, 0.9993, 0.0937], ["In", 0.2601, 0.2466, 0.0886], ["Ga", 0.9997, 0.4976, 0.0921], ["In", 0.2575, 0.7458, 0.0912], ["Ga", 0.5064, 0.997, 0.0881], ["In", 0.751, 0.2518, 0.0881], ["Ga", 0.5019, 0.4957, 0.0872], ["In", 0.7414, 0.7553, 0.0884], ["P", 0.1182, 0.377, 0.0483], ["P", 0.4004, 0.124, 0.0408], ["P", 0.1284, 0.887, 0.052], ["P", 0.3825, 0.6195, 0.0418], ["P", 0.6271, 0.3829, 0.0375], ["P", 0.8885, 0.1146, 0.0487], ["P", 0.6094, 0.8744, 0.0383], ["P", 0.881, 0.6198, 0.0489], ["Ga", 0.0062, 0.2401, 0.0084], ["In", 0.2541, 0.9994, 0.9979], ["Ga", 0.0021, 0.7585, 0.0176], ["In", 0.2114, 0.5276, 0.0015], ["Ga", 0.5491, 0.2214, 0.9975], ["In", 0.7729, 0.9875, 0.9977], ["Ga", 0.4797, 0.743, 0.9913], ["In", 0.7546, 0.5283, 0.9909], ["Al", 0.2856, 0.4774, 0.8236], ["O", 0.9247, 0.8851, 0.665], ["Al", 0.1478, 0.6222, 0.5157], ["O", 0.7337, 0.8474, 0.6253], ["Al", 0.1059, 0.132, 0.6276], ["Al", 0.071, 0.6517, 0.9245], ["O", 0.2851, 0.8982, 0.8754], ["O", 0.0179, 0.0801, 0.6726], ["Al", 0.1748, 0.974, 0.8423], ["O", 0.6227, 0.1445, 0.5783], ["O", 0.7169, 0.4802, 0.5338], ["Al", 0.1372, 0.3235, 0.7708], ["O", 0.7753, 0.3103, 0.9071], ["O", 0.0437, 0.4976, 0.9228], ["Al", 0.1606, 0.3963, 0.9063], ["O", 0.3639, 0.3727, 0.5733], ["O", 0.3793, 0.1267, 0.5953], ["Al", 0.783, 0.4348, 0.7977], ["Al", 0.1709, 0.1428, 0.9255], ["Al", 0.4335, 0.317, 0.7784], ["O", 0.921, 0.0498, 0.7488], ["O", 0.9027, 0.8854, 0.4776], ["O", 0.2171, 0.3927, 0.7194], ["O", 0.9097, 0.3427, 0.9818], ["Al", 0.8805, 0.558, 0.5321], ["O", 0.2522, 0.1465, 0.7317], ["O", 0.3031, 0.6294, 0.698], ["Al", 0.8585, 0.8436, 0.5288], ["Al", 0.1958, 0.5452, 0.7401], ["Al", 0.6266, 0.962, 0.753], ["O", 0.6232, 0.6186, 0.4669], ["O", 0.3566, 0.8489, 0.971], ["Al", 0.0262, 0.5178, 0.8294], ["O", 0.6794, 0.1021, 0.8758], ["O", 0.4492, 0.6708, 0.9321], ["Al", 0.7489, 0.4511, 0.8831], ["O", 0.0294, 0.2906, 0.8998], ["Al", 0.3506, 0.4145, 0.5192], ["O", 0.8073, 0.1975, 0.6944], ["O", 0.5314, 0.6656, 0.8194], ["O", 0.5448, 0.6672, 0.5556], ["O", 0.4402, 0.2917, 0.7235], ["O", 0.0039, 0.6637, 0.8323], ["O", 0.2944, 0.0144, 0.8085], ["Al", 0.7361, 0.2091, 0.6435], ["O", 0.1162, 0.7575, 0.6384], ["Al", 0.5985, 0.5686, 0.5203], ["O", 0.7853, 0.9731, 0.5484], ["O", 0.4777, 0.9834, 0.7414], ["O", 0.9209, 0.4714, 0.4885], ["O", 0.6722, 0.8223, 0.7782], ["O", 0.1096, 0.1519, 0.976], ["O", 0.8834, 0.0131, 0.9208], ["O", 0.8111, 0.6998, 0.5163], ["Al", 0.4574, 0.6271, 0.679], ["O", 0.2985, 0.5888, 0.7819], ["O", 0.5222, 0.2537, 0.9359], ["Al", 0.1074, 0.0637, 0.5472], ["O", 0.383, 0.8387, 0.5824], ["O", 0.4945, 0.9827, 0.6372], ["O", 0.1127, 0.0788, 0.8771], ["Al", 0.8507, 0.0393, 0.688], ["Al", 0.9218, 0.3865, 0.9299], ["Al", 0.1131, 0.4018, 0.6724], ["Al", 0.5787, 0.0989, 0.8308], ["O", 0.1076, 0.9412, 0.7253], ["O", 0.0598, 0.9006, 0.8171], ["O", 0.531, 0.6406, 0.7293], ["O", 0.6286, 0.0883, 0.484], ["Al", 0.3724, 0.0742, 0.7637], ["Al", 0.3239, 0.8676, 0.5303], ["O", 0.3766, 0.3511, 0.6538], ["O", 0.0904, 0.4749, 0.7792], ["O", 0.9352, 0.8322, 0.5776], ["Al", 0.6815, 0.5527, 0.7111], ["O", 0.475, 0.1752, 0.7939], ["O", 0.0905, 0.0831, 0.49], ["O", 0.6907, 0.08, 0.7867], ["O", 0.6377, 0.7864, 0.8849], ["Al", 0.6731, 0.2006, 0.9208], ["Al", 0.6023, 0.6749, 0.919], ["O", 0.2204, 0.6892, 0.9085], ["O", 0.826, 0.3086, 0.7675], ["O", 0.7475, 0.6959, 0.7003], ["O", 0.1055, 0.6298, 0.4614], ["Al", 0.8867, 0.325, 0.7107], ["O", 0.8949, 0.6351, 0.632], ["Al", 0.3292, 0.4575, 0.6176], ["Al", 0.8597, 0.9589, 0.6016], ["Al", 0.5443, 0.5149, 0.8431], ["Al", 0.3318, 0.9752, 0.6073], ["O", 0.6986, 0.958, 0.7015], ["O", 0.2371, 0.9794, 0.5534], ["O", 0.184, 0.4961, 0.6315], ["Al", 0.863, 0.4624, 0.6346], ["O", 0.9088, 0.8579, 0.9841], ["O", 0.9676, 0.3714, 0.6605], ["O", 0.1752, 0.2513, 0.6577], ["Al", 0.3965, 0.9795, 0.8514], ["O", 0.886, 0.1315, 0.837], ["O", 0.7613, 0.3362, 0.6143], ["O", 0.7972, 0.0699, 0.6333], ["Al", 0.0047, 0.7082, 0.5996], ["O", 0.0849, 0.2246, 0.8077], ["Al", 0.0849, 0.1122, 0.7236], ["Al", 0.4554, 0.6086, 0.7748], ["O", 0.2692, 0.4734, 0.9408], ["O", 0.4809, 0.47, 0.4979], ["Al", 0.9831, 0.9056, 0.9383], ["Al", 0.2954, 0.271, 0.6959], ["O", 0.0339, 0.2638, 0.7297], ["O", 0.8833, 0.4562, 0.8407], ["O", 0.312, 0.0814, 0.9394], ["Al", 0.9974, 0.9081, 0.7644], ["O", 0.4057, 0.9112, 0.4865], ["Al", 0.612, 0.8026, 0.8316], ["Al", 0.7836, 0.36, 0.5591], ["O", 0.2881, 0.3429, 0.7954], ["Al", 0.5145, 0.3461, 0.6782], ["O", 0.9928, 0.7795, 0.9039], ["Al", 0.8254, 0.7583, 0.658], ["Al", 0.0209, 0.1937, 0.8551], ["Al", 0.8167, 0.02, 0.8708], ["O", 0.7482, 0.5637, 0.766], ["O", 0.0874, 0.563, 0.6994], ["O", 0.6209, 0.5418, 0.8912], ["O", 0.6669, 0.4111, 0.8339], ["O", 0.3915, 0.5115, 0.8637], ["O", 0.5311, 0.9405, 0.8286], ["O", 0.2564, 0.2681, 0.904], ["Al", 0.3026, 0.2299, 0.5651], ["O", 0.2316, 0.5002, 0.5181], ["O", 0.1379, 0.9204, 0.9453], ["O", 0.8324, 0.8866, 0.844], ["Al", 0.9581, 0.7988, 0.848], ["O", 0.5638, 0.4911, 0.6774], ["O", 0.2386, 0.751, 0.5119], ["O", 0.4505, 0.1137, 0.8702], ["Al", 0.3932, 0.1922, 0.9135], ["O", 0.2019, 0.994, 0.6394], ["O", 0.0024, 0.0466, 0.589], ["O", 0.8225, 0.5152, 0.9287], ["O", 0.0945, 0.6681, 0.9802], ["O", 0.7904, 0.4508, 0.6906], ["Al", 0.4717, 0.7167, 0.5988], ["O", 0.4884, 0.458, 0.7906], ["O", 0.6399, 0.674, 0.9733], ["O", 0.0287, 0.6352, 0.5509], ["Al", 0.8333, 0.1511, 0.7836], ["Al", 0.7003, 0.0985, 0.5352], ["O", 0.7796, 0.2353, 0.5234], ["O", 0.1606, 0.4704, 0.8559], ["Al", 0.6092, 0.8896, 0.6572], ["Al", 0.0846, 0.9137, 0.668], ["O", 0.3975, 0.5947, 0.6233], ["O", 0.5822, 0.2218, 0.6555], ["O", 0.6753, 0.132, 0.9715], ["Al", 0.5216, 0.1234, 0.617], ["O", 0.5248, 0.7534, 0.6517], ["Al", 0.2595, 0.8344, 0.9271], ["O", 0.9136, 0.7866, 0.758], ["O", 0.8975, 0.4599, 0.577], ["Al", 0.7782, 0.7238, 0.7559], ["Al", 0.339, 0.5841, 0.9111], ["O", 0.1567, 0.1925, 0.5752], ["Al", 0.181, 0.6311, 0.6626], ["O", 0.3146, 0.2607, 0.5089]]}, "structure_after_r2scan": {"lattice_angstrom": [[11.355, 0.0, 0.0], [0.0, 11.355, 0.0], [0.0, 0.0, 31.442]], "sites_fractional": [["Ga", 0.9924, 0.9952, 0.4503], ["In", 0.2141, 0.2049, 0.4553], ["Ga", 0.0108, 0.5037, 0.4464], ["In", 0.2346, 0.7364, 0.4461], ["Ga", 0.5098, 0.9989, 0.4559], ["In", 0.7352, 0.2388, 0.4583], ["Ga", 0.5164, 0.5203, 0.4411], ["In", 0.7617, 0.7345, 0.4511], ["P", 0.1131, 0.3575, 0.4079], ["P", 0.3869, 0.1241, 0.4113], ["P", 0.1137, 0.8788, 0.4051], ["P", 0.383, 0.6301, 0.4023], ["P", 0.6173, 0.3676, 0.4074], ["P", 0.8808, 0.1309, 0.4095], ["P", 0.6205, 0.8708, 0.4101], ["P", 0.8957, 0.6264, 0.4023], ["Ga", 0.996, 0.2466, 0.3605], ["In", 0.2557, 0.0031, 0.3616], ["Ga", 0.0021, 0.7537, 0.3588], ["In", 0.2455, 0.4921, 0.3617], ["Ga", 0.4961, 0.2476, 0.3617], ["In", 0.7489, 0.9992, 0.3629], ["Ga", 0.5054, 0.7558, 0.3608], ["In", 0.7517, 0.4991, 0.3613], ["P", 0.1144, 0.125, 0.316], ["P", 0.3856, 0.375, 0.316], ["P", 0.1144, 0.625, 0.316], ["P", 0.3856, 0.875, 0.316], ["P", 0.6144, 0.125, 0.316], ["P", 0.8856, 0.375, 0.316], ["P", 0.6144, 0.625, 0.316], ["P", 0.8856, 0.875, 0.316], ["Ga", 0.0, 0.0, 0.2708], ["In", 0.25, 0.25, 0.2708], ["Ga", 0.0, 0.5, 0.2708], ["In", 0.25, 0.75, 0.2708], ["Ga", 0.5, 0.0, 0.2708], ["In", 0.75, 0.25, 0.2708], ["Ga", 0.5, 0.5, 0.2708], ["In", 0.75, 0.75, 0.2708], ["P", 0.1144, 0.375, 0.2257], ["P", 0.3856, 0.125, 0.2257], ["P", 0.1144, 0.875, 0.2257], ["P", 0.3856, 0.625, 0.2257], ["P", 0.6144, 0.375, 0.2257], ["P", 0.8856, 0.125, 0.2257], ["P", 0.6144, 0.875, 0.2257], ["P", 0.8856, 0.625, 0.2257], ["Ga", 0.0, 0.25, 0.1806], ["In", 0.25, 0.0, 0.1806], ["Ga", 0.0, 0.75, 0.1806], ["In", 0.25, 0.5, 0.1806], ["Ga", 0.5, 0.25, 0.1806], ["In", 0.75, 0.0, 0.1806], ["Ga", 0.5, 0.75, 0.1806], ["In", 0.75, 0.5, 0.1806], ["P", 0.1144, 0.125, 0.1354], ["P", 0.3856, 0.375, 0.1354], ["P", 0.1144, 0.625, 0.1354], ["P", 0.3856, 0.875, 0.1354], ["P", 0.6144, 0.125, 0.1354], ["P", 0.8856, 0.375, 0.1354], ["P", 0.6144, 0.625, 0.1354], ["P", 0.8856, 0.875, 0.1354], ["Ga", 0.9987, 0.0018, 0.0934], ["In", 0.2574, 0.2491, 0.0883], ["Ga", 0.9968, 0.5, 0.092], ["In", 0.2544, 0.7489, 0.0907], ["Ga", 0.5033, 0.9993, 0.0875], ["In", 0.7464, 0.2554, 0.088], ["Ga", 0.4979, 0.4979, 0.0868], ["In", 0.7375, 0.7588, 0.0881], ["P", 0.1134, 0.3787, 0.0483], ["P", 0.3931, 0.1248, 0.0406], ["P", 0.1229, 0.8885, 0.0516], ["P", 0.3758, 0.6205, 0.0413], ["P", 0.6199, 0.3847, 0.0375], ["P", 0.8814, 0.1158, 0.0488], ["P", 0.603, 0.8756, 0.0377], ["P", 0.8759, 0.6215, 0.049], ["Ga", 0.9962, 0.245, 0.0089], ["In", 0.2418, 0.005, 0.9966], ["Ga", 0.9946, 0.7617, 0.0169], ["In", 0.2007, 0.5327, 0.001], ["Ga", 0.5394, 0.2231, 0.9975], ["In", 0.7648, 0.9906, 0.9967], ["Ga", 0.4687, 0.7447, 0.99], ["In", 0.7469, 0.5302, 0.9913], ["Al", 0.274, 0.4781, 0.8229], ["O", 0.9117, 0.8837, 0.6653], ["Al", 0.1577, 0.6188, 0.5246], ["O", 0.7208, 0.8472, 0.6249], ["Al", 0.0891, 0.1298, 0.6247], ["Al", 0.0586, 0.6547, 0.9228], ["O", 0.2674, 0.9036, 0.8751], ["O", 0.9993, 0.0816, 0.6695], ["Al", 0.1585, 0.9797, 0.8413], ["O", 0.6174, 0.1413, 0.5789], ["O", 0.7108, 0.4817, 0.534], ["Al", 0.1204, 0.3275, 0.771], ["O", 0.765, 0.3107, 0.9076], ["O", 0.0308, 0.5003, 0.9224], ["Al", 0.1485, 0.4013, 0.9053], ["O", 0.3786, 0.3581, 0.5743], ["O", 0.3691, 0.122, 0.5929], ["Al", 0.7706, 0.4352, 0.7969], ["Al", 0.1545, 0.1536, 0.9247], ["Al", 0.4206, 0.3188, 0.7761], ["O", 0.8851, 0.0426, 0.7475], ["O", 0.9045, 0.8861, 0.4787], ["O", 0.2014, 0.3938, 0.7189], ["O", 0.8991, 0.3509, 0.9837], ["Al", 0.8758, 0.5583, 0.5327], ["O", 0.2536, 0.1516, 0.7299], ["O", 0.2932, 0.6295, 0.6983], ["Al", 0.8555, 0.8448, 0.5291], ["Al", 0.1847, 0.5483, 0.7395], ["Al", 0.6149, 0.9611, 0.7525], ["O", 0.6214, 0.6215, 0.4673], ["O", 0.3444, 0.8514, 0.9705], ["Al", 0.0134, 0.5196, 0.828], ["O", 0.6646, 0.1034, 0.8759], ["O", 0.4385, 0.6713, 0.9321], ["Al", 0.7367, 0.4507, 0.8826], ["O", 0.0186, 0.2893, 0.9032], ["Al", 0.3521, 0.4205, 0.5236], ["O", 0.7892, 0.2, 0.6929], ["O", 0.519, 0.6646, 0.8189], ["O", 0.54, 0.6674, 0.5571], ["O", 0.4321, 0.3061, 0.7207], ["O", 0.9904, 0.665, 0.8332], ["O", 0.2798, 0.018, 0.8079], ["Al", 0.7201, 0.208, 0.6414], ["O", 0.1057, 0.7581, 0.6388], ["Al", 0.5945, 0.573, 0.5204], ["O", 0.7763, 0.9711, 0.548], ["O", 0.4654, 0.9795, 0.7425], ["O", 0.9171, 0.4691, 0.4901], ["O", 0.6607, 0.8224, 0.7782], ["O", 0.0993, 0.1562, 0.9766], ["O", 0.8664, 0.0146, 0.9216], ["O", 0.8093, 0.7002, 0.5171], ["Al", 0.4455, 0.6261, 0.6775], ["O", 0.2869, 0.5899, 0.7816], ["O", 0.5098, 0.2531, 0.9363], ["Al", 0.098, 0.0671, 0.5454], ["O", 0.3719, 0.8406, 0.5825], ["O", 0.4815, 0.9837, 0.6377], ["O", 0.0965, 0.0832, 0.877], ["Al", 0.8353, 0.042, 0.6888], ["Al", 0.91, 0.3896, 0.931], ["Al", 0.1001, 0.4094, 0.6729], ["Al", 0.5633, 0.099, 0.8305], ["O", 0.0944, 0.9561, 0.7235], ["O", 0.0439, 0.9079, 0.8154], ["O", 0.52, 0.6344, 0.7283], ["O", 0.6261, 0.092, 0.4839], ["Al", 0.3617, 0.0736, 0.7631], ["Al", 0.3175, 0.8723, 0.5299], ["O", 0.3541, 0.3649, 0.6516], ["O", 0.0765, 0.4804, 0.7776], ["O", 0.9257, 0.8321, 0.5791], ["Al", 0.6685, 0.5547, 0.7101], ["O", 0.4607, 0.1772, 0.7923], ["O", 0.0875, 0.0873, 0.4888], ["O", 0.6728, 0.0795, 0.7875], ["O", 0.6288, 0.781, 0.884], ["Al", 0.6609, 0.2017, 0.9208], ["Al", 0.5921, 0.6718, 0.9187], ["O", 0.2091, 0.6922, 0.9081], ["O", 0.8106, 0.3069, 0.7671], ["O", 0.7351, 0.698, 0.7003], ["O", 0.1368, 0.588, 0.4697], ["Al", 0.8716, 0.3226, 0.7107], ["O", 0.883, 0.6353, 0.6325], ["Al", 0.3086, 0.4665, 0.608], ["Al", 0.8447, 0.9575, 0.6016], ["Al", 0.5315, 0.5146, 0.8428], ["Al", 0.3179, 0.9748, 0.6069], ["O", 0.6832, 0.9575, 0.7008], ["O", 0.2254, 0.9804, 0.5529], ["O", 0.1678, 0.4957, 0.6307], ["Al", 0.8514, 0.4624, 0.6353], ["O", 0.8993, 0.8605, 0.9844], ["O", 0.9569, 0.371, 0.6617], ["O", 0.1587, 0.2372, 0.6626], ["Al", 0.3801, 0.9818, 0.8508], ["O", 0.8711, 0.1324, 0.8366], ["O", 0.7518, 0.337, 0.6141], ["O", 0.7841, 0.0685, 0.6333], ["Al", 0.9942, 0.7076, 0.6007], ["O", 0.0678, 0.2487, 0.8126], ["Al", 0.0983, 0.1298, 0.7111], ["Al", 0.4438, 0.6077, 0.7741], ["O", 0.2562, 0.4779, 0.9405], ["O", 0.473, 0.4778, 0.4975], ["Al", 0.97, 0.9071, 0.9374], ["Al", 0.2889, 0.2801, 0.6947], ["O", 0.0207, 0.2573, 0.7315], ["O", 0.871, 0.4568, 0.8402], ["O", 0.2955, 0.0878, 0.9387], ["Al", 0.9811, 0.9188, 0.7619], ["O", 0.4072, 0.9208, 0.4896], ["Al", 0.5978, 0.8019, 0.8312], ["Al", 0.7773, 0.3618, 0.5593], ["O", 0.2749, 0.345, 0.7937], ["Al", 0.4978, 0.3552, 0.6724], ["O", 0.98, 0.7827, 0.9028], ["Al", 0.8123, 0.7591, 0.6578], ["Al", 0.002, 0.1986, 0.8563], ["Al", 0.8017, 0.0213, 0.8706], ["O", 0.7377, 0.5651, 0.7657], ["O", 0.078, 0.5666, 0.6984], ["O", 0.6058, 0.5368, 0.8919], ["O", 0.6553, 0.412, 0.8335], ["O", 0.3786, 0.5117, 0.8635], ["O", 0.5157, 0.9394, 0.8302], ["O", 0.2452, 0.2747, 0.9033], ["Al", 0.2961, 0.2285, 0.5636], ["O", 0.2552, 0.5196, 0.5479], ["O", 0.1236, 0.9197, 0.9463], ["O", 0.8187, 0.8887, 0.8444], ["Al", 0.9453, 0.8027, 0.8458], ["O", 0.5547, 0.4972, 0.6727], ["O", 0.2346, 0.7522, 0.513], ["O", 0.436, 0.1162, 0.8694], ["Al", 0.3796, 0.1954, 0.9127], ["O", 0.1875, 0.9948, 0.639], ["O", 0.99, 0.0502, 0.586], ["O", 0.8094, 0.5163, 0.9284], ["O", 0.0829, 0.6694, 0.9792], ["O", 0.7785, 0.452, 0.6907], ["Al", 0.4599, 0.7184, 0.5985], ["O", 0.4745, 0.458, 0.791], ["O", 0.6288, 0.673, 0.9734], ["O", 0.0254, 0.6352, 0.5525], ["Al", 0.8154, 0.1486, 0.7829], ["Al", 0.6949, 0.0991, 0.5352], ["O", 0.775, 0.236, 0.5245], ["O", 0.1481, 0.475, 0.855], ["Al", 0.5964, 0.8901, 0.6569], ["Al", 0.0693, 0.9153, 0.6675], ["O", 0.3786, 0.6004, 0.6224], ["O", 0.5647, 0.2262, 0.6527], ["O", 0.6668, 0.137, 0.9724], ["Al", 0.5096, 0.1218, 0.6155], ["O", 0.5125, 0.7539, 0.6515], ["Al", 0.2456, 0.838, 0.9267], ["O", 0.9044, 0.7897, 0.7582], ["O", 0.8906, 0.4611, 0.5779], ["Al", 0.769, 0.7253, 0.7556], ["Al", 0.3272, 0.587, 0.9103], ["O", 0.1495, 0.1948, 0.5753], ["Al", 0.1749, 0.6316, 0.6614], ["O", 0.2947, 0.2776, 0.5087]]}, "definitions": "The barrier for holes is the channel's valence edge less the insulator's, and that for electrons is the insulator's conduction edge less the channel's. By our own rule, the glass's valence edge passes over one filled level for every 20 anions, which in oxides usually puts it 0.2 to 0.7 eV under the highest, and with nitrogen can put it further. Its conduction edge passes over up to as many empty levels that are spread over fewer than ten atoms.", "run_times": ["r²SCAN and HSE06 on the channel's crystal in our DFT code (8 atoms): 85 s on 16 vCPUs (Intel Xeon).", "melt, quench and vibrations of the glass with PET-MAD, 6 runs (125 atoms): 1,840 to 2,189 s each on 4 vCPUs (Intel Xeon).", "r²SCAN relaxation of the glass in our DFT code, 6 runs (125 atoms): 111 to 282 s each on 16 vCPUs (AMD EPYC, Intel Xeon).", "levels of the glass in our DFT code, once with HSE06 and twice with dielectric-dependent PBE0, 6 runs (125 atoms): 141 to 354 s each on 16 vCPUs (AMD EPYC, Intel Xeon).", "melt and quench of the insulator on the channel with PET-MAD, 10 runs (255 atoms): 770 to 1,916 s each on 16 vCPUs (AMD EPYC, Intel Xeon).", "r²SCAN relaxation of the stack in our DFT code, 10 runs (255 atoms): 123 to 372 s each on 16 vCPUs (AMD EPYC)."]}